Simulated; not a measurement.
{"formula": "HfNbO4", "space_group": "P2_1/c", "property": "plasma frequency and Fermi velocity", "method": {"name": "r²SCAN", "program": "The DFT code and BoltzTraP2 26.3.1", "known_error": "In our tests on 28 metals, its plasma frequencies missed the measured ones by 13% in the median and were mostly too high, most of all in the magnets Fe and FeSn, at 1.7 and 2.6 times the measured."}, "notes": ["BoltzTraP2 interpolated the bands from 540 irreducible k-points. The sums over the Fermi surface are at 300 K, without spin–orbit coupling. The plasma frequency is Drude's, unscreened. All electrons are taken to have one mean free path λ, which isn't calculated. Correlations that make electrons heavier are left out.", "These are the figures of the magnetic order that is given, and can change much with that order.", "The remaining notes are on the crystal's structure and ground state.", "Without a U, r²SCAN can turn an insulating oxide or halide with moments into a metal.", "r²SCAN can give a metal moments that are too large, or that the real one lacks, and can choose the wrong order."], "caution": "Some of these results are doubtful; see the notes after them.", "values": {"plasma_frequency_eV": 0.43, "rms_fermi_velocity_1e5_m_per_s": 0.98, "resistivity_times_mean_free_path_1e-16_ohm_m2": 315, "lowest_plasma_frequency_eV": 0.09, "highest_plasma_frequency_eV": 0.62, "resistivity_times_mean_free_path_along_best_axis_1e-16_ohm_m2": 169, "resistivity_times_mean_free_path_along_worst_axis_1e-16_ohm_m2": null}, "structure": {"cell": {"a": 5.768, "b": 4.784, "c": 5.791, "beta": 112.54}, "sites": [["Hf", "2a", 0, 0, 0], ["Nb", "2d", 0.5, 0, 0.5], ["O", "4e", 0.1505, 0.1946, 0.346], ["O", "4e", 0.3512, 0.7058, 0.6484]], "relaxed_in": "r²SCAN", "starting_structure": "a calculated one from the Alexandria database"}, "ground_state": {"method": "r²SCAN", "program": "dft", "energy_above_hull_meV_per_atom": 88, "magnetic_order": "antiferromagnetic"}, "notes_on_the_results": {"notes": ["The plasma frequency is 0.62 eV along c, 0.41 along b and 0.09 normal to the bc plane, with a root mean square of 0.43. On their own k-mesh, these sums have 0.092 states per eV and atom at the Fermi level.", "The resistivity times λ is 169 × 10⁻¹⁶ Ω m² along c, 297 along b and 3900 normal to the bc plane, with a harmonic mean of 315. A product of over 999 isn't given as a value, since it is only rough, and the k-mesh's noise can make it far too low.", "A plasma frequency under 0.2 eV may be mostly the k-mesh's noise.", "In this method it has few carriers, whose number rests on a slight overlap of the bands, so these figures are only rough."]}, "run_times": {"this_property": ["r²SCAN single point with band energies, 5 runs (24 atoms, 324 k-points, spin-polarised): from 69 s (bands at 204 k-points) to 2.1 min (bands at 320 k-points) on 16 vCPUs (AMD EPYC), summing to 8.6 min.", "BoltzTraP2, band interpolation and Boltzmann transport, 3 runs (24 atoms, 10 bands): from 2 s (78 irreducible k-points) to 3 s (540 irreducible k-points) on 4 vCPUs (Intel Xeon), summing to 8 s.", "Together these used 2.3 vCPU-hours."]}}